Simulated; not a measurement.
{"formula": "Ba4IrSn", "space_group": "C2/c", "property": "plasma frequency and Fermi velocity", "method": {"name": "r²SCAN", "program": "The DFT code and BoltzTraP2 26.3.1", "known_error": "In our tests on 28 metals, its plasma frequencies missed the measured ones by 13% in the median and were mostly too high, most of all in the magnets Fe and FeSn, at 1.7 and 2.6 times the measured."}, "notes": ["BoltzTraP2 interpolated the bands from 2575 irreducible k-points. The sums over the Fermi surface are at 300 K, without spin–orbit coupling. The plasma frequency is Drude's, unscreened. All electrons are taken to have one mean free path λ, which isn't calculated. Correlations that make electrons heavier are left out.", "These are the figures of the magnetic order that is given, and can change much with that order."], "caution": "The crystal's structure or ground state is in some doubt; see the notes after the results.", "structure": {"cell": {"a": 10.174, "b": 14.986, "c": 7.136, "beta": 118.29}, "sites": [["Ba", "8f", 0.1121, 0.1653, 0.0745], ["Ba", "8f", 0.2147, 0.4333, 0.3186], ["Ir", "4e", 0, 0.9981, 0.25], ["Sn", "4e", 0, 0.633, 0.25]], "relaxed_in": "r²SCAN", "starting_structure": "a calculated one from the Alexandria database"}, "values": {"plasma_frequency_eV": 1.61, "rms_fermi_velocity_1e5_m_per_s": 3.16, "resistivity_times_mean_free_path_1e-16_ohm_m2": 67.2, "lowest_plasma_frequency_eV": 1.25, "highest_plasma_frequency_eV": 2.09, "resistivity_times_mean_free_path_along_best_axis_1e-16_ohm_m2": 46.6, "resistivity_times_mean_free_path_along_worst_axis_1e-16_ohm_m2": 93.8, "spin_polarisation_of_current_percent": 13}, "ground_state": {"method": "r²SCAN", "program": "dft", "energy_above_hull_meV_per_atom": 88, "magnetic_order": "ferromagnetic", "kind_of_order_is_decided_in_this_method": false}, "notes_on_the_results": {"notes": ["The plasma frequency is 2.09 eV at 10° from c, 1.34 along b and 1.25 at 10° from the normal to the bc plane, with a root mean square of 1.61.", "The resistivity times λ is 46.6 × 10⁻¹⁶ Ω m² at 17° from c, 79.9 along b and 93.8 at 17° from the normal to the bc plane, with a harmonic mean of 67.2.", "The mean plasma frequency is 1.21 eV for the majority spin and 1.06 eV for the minority spin, which add in squares. In these sums the two spins have 0.23 and 0.16 states per eV and atom, with root-mean-square velocities of 3.09 and 3.25 × 10⁵ m/s. With one relaxation time, the current's spin polarisation is 13%, in favour of the majority spin.", "The remaining notes are on the crystal's structure and ground state.", "The crystal's relaxation moved far from the starting structure.", "The magnetic order is undecided, since a rougher run with opposed spins, which are slight within the atomic spheres, ended near or below parallel spins and wasn't followed up. DFT often gives a metal weak moments that the real one lacks, so this one's may not be real."]}, "run_times": {"this_property": ["r²SCAN single point with band energies, 13 runs (12 atoms, 192 k-points, spin-polarised): from 25 s (bands at 54 k-points) to 3.2 min (bands at 644 k-points) on 16 vCPUs, summing to 27 min.", "BoltzTraP2, band interpolation and Boltzmann transport, 5 runs (12 atoms): from 4 s (11 bands, 54 irreducible k-points) to 34 s (12 bands, 2,575 irreducible k-points) on 4 vCPUs (AMD EPYC), summing to 52 s.", "Together these used 7.2 vCPU-hours."]}}